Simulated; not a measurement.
{"formula": "Pt9AgGa2", "space_group": "P4/mmm", "property": "orbital make-up of the electronic states", "method": {"name": "r²SCAN, with Löwdin's projections of the states", "program": "our DFT code", "known_error": "In our tests on 61 crystals, our DFT code and VASP agreed within 0.05 eV on a centre and 1 point on a share nine times in ten, but another choice of orbitals often changes a share by 10 to 60% of itself, and typically moves a centre by 0.1 eV, or by 0.3 for an early metal's d and 0.7 for a metal's p."}, "notes": ["Our DFT code projects the states on free atoms' orbitals, made orthogonal by Löwdin's method, and our own script averages over energy, so counts and shares are approximate.", "A shell's centre is the mean energy of the middle 80% of its filled states, over all its element's atoms, and its marks are the means around their 10% and 90% points. Its count includes its share of the bonds, so a formally empty shell has one too.", "Energies are from the Fermi level, and states are counted down to −12 eV, or −17 for Ga 4s and Ga 4p. A shell may have gaps between its marks, so its centre is a mean and needn't be a level. Weight in a distant band can pull a mark far out, and the centre too.", "Densities of states are of both spins, and are converged to about 5%, except beside narrow peaks and in dips. Those at the Fermi level are averaged over about 0.1 eV, so beside a steep edge they take in its tail.", "The rest of the states lies in shells that aren't named, such as most elements' outer s, or in no orbital, as between the atoms. Most metals' empty p shells aren't projected on, so their neighbours' counts and shares take in part of that weight.", "These states are calculated without spin–orbit coupling, which would split Pt 5d."], "structure": {"cell": {"a": 3.933, "c": 11.777}, "sites": [["Pt", "1a", 0, 0, 0], ["Pt", "2e", 0, 0.5, 0.5], ["Pt", "2g", 0, 0, 0.3372], ["Pt", "4i", 0, 0.5, 0.1736], ["Ag", "1c", 0.5, 0.5, 0], ["Ga", "2h", 0.5, 0.5, 0.3322]], "relaxed_in": "r²SCAN", "starting_structure": "a calculated one from the Alexandria database"}, "values": {"filled_shells": {"Pt 5d": {"electrons_per_atom": 9.0, "centre_eV": -3.33, "lower_mark_eV": -6.0, "upper_mark_eV": -1.0}, "Ag 4d": {"electrons_per_atom": 9.8, "centre_eV": -4.44, "lower_mark_eV": -6.1, "upper_mark_eV": -1.9}, "Ga 4s": {"electrons_per_atom": 1.2, "centre_eV": -7.2, "lower_mark_eV": -9.8, "upper_mark_eV": -0.7}, "Ga 4p": {"electrons_per_atom": 2.1, "centre_eV": -5.04, "lower_mark_eV": -7.8, "upper_mark_eV": -1.8}}, "states_at_the_fermi_level_per_eV_per_atom": 0.94, "mean_states_per_eV_per_atom_in_ranges_from_the_fermi_level": {"−1.5 to 0 eV": 1.01, "−0.3 to 0 eV": 0.81, "0 to 0.3 eV": 0.81, "0 to 1.5 eV": 0.33}, "shares_at_the_fermi_level_percent": {"Pt 5d": 79, "Ga 4s": 4, "Ag 4d": 2, "Ga 4p": 2, "the rest": 12}, "states_at_the_fermi_level_per_eV_per_atom_of_its_element": {"Pt 5d": 0.99, "Ag 4d": 0.27, "Ga 4s": 0.23, "Ga 4p": 0.14}}, "ground_state": {"method": "r²SCAN", "program": "our DFT code", "energy_above_hull_meV_per_atom": 51, "magnetic_order": "none"}, "notes_on_the_results": {"notes": ["Within 1.5 eV of the Fermi level the density of states, per eV and atom and averaged over about 0.1 eV, is highest (1.86) at the lower end of that range. Within 1.5 eV of the Fermi level it is lowest (0.086) at +1.15 eV."]}, "run_times": {"this_property": ["Our DFT code, r²SCAN single point with density of states (12 atoms, 243 k-points, 1,734-point k-mesh for the density of states): 12 s on 16 vCPUs (AMD EPYC)."]}}